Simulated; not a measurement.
{"material": "La3Te4", "space_group": "I-43d (220)", "method": "Plane-wave PAW DFT in our DFT code, on a perfect, fully ordered crystal, which may really be disordered, or stable only at another pressure or temperature. The main method, r²SCAN, relaxed it at 0 K within its space group, and searched its primitive cell for a lower electronic or magnetic state. Its Fermi surface is in r²SCAN, PBEsol, LAK (the meta-GGA of Lebeda, Aschebrock and Kümmel), HSE06 and r²SCAN with spin–orbit coupling, all from that structure and any moments, with no further search. Spin–orbit coupling is left out unless it's named. The interpolated bands were cut into sheets at a row of energies, for a thermal mean at 295 K, and Chambers's formula was summed over the electrons' semiclassical orbits on them, without magnetic breakdown. Except in any section on phonons, the scattering isn't calculated. Every state is assumed to have either the same mean free path λ or the same relaxation time, whose size then cancels from the weak-field Hall coefficient.", "definitions": "The Hall tensor R is that of E = (R B) × J, and is negative for electrons. Its mean is a third of its trace. The Hall density is 1/|eR|, from that mean, and counts the carriers only for a single round pocket. ρλ is the resistivity times an equal path, and its mean is that of the mean conductivity. The Hall mobility is the size of the mean R over the mean resistivity, so in an anisotropic metal it mixes directions. It's left out where the anisotropy is extreme, or puts it above the mobility for every choice of axes. The ballistic conductance is per area of the named plane. x lies along a, y in the plane of a and b, and z at right angles to both.", "tests": "Our tests, as shares of a Hall tensor's largest component (or of 0.5e-10 m³/C, if that is more), for assumed scattering: in the main method, finer meshes and sheets moved about 4,000 metals' tensors at 0 K by a median 0.3%, about one in 100 by over 10%, and the worst by 56%. Our own sum over the triangles stands in for the orbits where the usual sheets failed, where ρλ differs over tenfold between directions, or where the tensors at 0 and 295 K lie very far apart. In PBEsol, VASP with BoltzTraP2 repeated 131 cells of up to 8 atoms within a median 2.5% for equal paths and 5% for equal times, though a tenth were over about 20% off, and the worst 73%. The finer settings moved the mean transverse magnetoresistance at 100 T nm by a median 0.3% of itself and up to 20%, where it's over 0.001%. HSE06's k-mesh is twice as coarse as the others', and neither it nor the phonons' meshes were tested.", "lab_check": "Our Hall coefficients missed their lab check, which was fixed beforehand for equal paths. In 15 nonmagnetic compounds at room temperature, two of them silicides and none an aluminide, the main method's differed from the measured ones by a median 59%, with one sign wrong, and 5 of 14 elements' signs were wrong too. For equal times the compounds' differed by 57%, with no sign wrong. With the phonons' own scattering they differed by 39%, with no sign wrong, in the 14 that gave a value. Most of the measurements are of films or were read off figures, and three doubtful ones were left out. Other studies of three of our worst misses, which we looked for only afterwards, differ from those used by up to tenfold and lie nearer to ours, so these figures may overstate our errors up to twofold.", "series": ["The La–Te system: Hall coefficients", "Crystals in I-43d with 6 La and 8 X in the primitive cell: Hall coefficients"], "doubts": ["Dispersion may matter to its structure, and was left out, so any weakly bound layers or chains may lie too far apart.", "Some of these results are doubtful; see the notes after them."], "with_the_phonons'_scattering": "Its phonons weren't calculated, so its stability is unchecked too.", "Hall_coefficient_at_295_K_for_assumed_scattering_1e-10_m3_C": {"r²SCAN": {"equal_mean_free_paths": -13.4, "equal_relaxation_times": -15.9}, "PBEsol": {"equal_mean_free_paths": -13.3, "equal_relaxation_times": -15.8}, "LAK": {"equal_mean_free_paths": -13.6, "equal_relaxation_times": -15.9}, "HSE06": {"equal_mean_free_paths": -14.2, "equal_relaxation_times": -16.1}, "r²SCAN with spin–orbit coupling": {"equal_mean_free_paths": -13.2, "equal_relaxation_times": -15.5}}, "its_mean_for_equal_paths": {"sign": "All 5 methods with a value have it negative, though they share that assumption.", "range_across_methods_1e-10_m3_C": 1.0, "as_percent_of_their_mean_size": 7.4}, "from_that_mean": {"r²SCAN": {"sign": "as of electrons", "Hall_density_1e22_per_cm3": 0.466, "Hall_density_per_atom": 0.153, "Hall_mobility_for_each_nm_of_path_cm2_V_s": 4.56}, "PBEsol": {"sign": "as of electrons", "Hall_density_1e22_per_cm3": 0.469, "Hall_density_per_atom": 0.154, "Hall_mobility_for_each_nm_of_path_cm2_V_s": 4.5}, "LAK": {"sign": "as of electrons", "Hall_density_1e22_per_cm3": 0.461, "Hall_density_per_atom": 0.151, "Hall_mobility_for_each_nm_of_path_cm2_V_s": 4.64}, "HSE06": {"sign": "as of electrons", "Hall_density_1e22_per_cm3": 0.44, "Hall_density_per_atom": 0.144, "Hall_mobility_for_each_nm_of_path_cm2_V_s": 4.89}, "r²SCAN with spin–orbit coupling": {"sign": "as of electrons", "Hall_density_1e22_per_cm3": 0.472, "Hall_density_per_atom": 0.155, "Hall_mobility_for_each_nm_of_path_cm2_V_s": 4.46}}, "by_band_in_r²SCAN_for_equal_paths": {"about": "The bands near the Fermi level, upwards in energy, but for those with next to no part. Two that a screw axis sticks together on a face of the zone count as one.", "bands": [{"percent_of_the_conductivity": 37.2, "part_of_the_mean_Hall_coefficient_1e-10_m3_C": -2.5}, {"percent_of_the_conductivity": 25.9, "part_of_the_mean_Hall_coefficient_1e-10_m3_C": -3.59}, {"percent_of_the_conductivity": 14.9, "part_of_the_mean_Hall_coefficient_1e-10_m3_C": -2.71}, {"percent_of_the_conductivity": 12.7, "part_of_the_mean_Hall_coefficient_1e-10_m3_C": -2.48}, {"percent_of_the_conductivity": 9.4, "part_of_the_mean_Hall_coefficient_1e-10_m3_C": -2.13}]}, "magnetoresistance": {"about": "The rise of the resistivity in a field, in % and to no finer than 0.001, for equal paths. It depends only on the field times the path. A mean is over fields and currents along x, y and z. These values have no lab check.", "transverse_mean": {"r²SCAN": {"100 T nm": 0.7, "1000 T nm": 15.0}, "PBEsol": {"100 T nm": 0.89, "1000 T nm": 18.0}, "LAK": {"100 T nm": 0.6, "1000 T nm": 13.0}, "HSE06": {"100 T nm": 0.57, "1000 T nm": 11.0}, "r²SCAN with spin–orbit coupling": {"100 T nm": 0.71, "1000 T nm": 16.0}}, "longitudinal_mean": {"r²SCAN": {"100 T nm": 0.38, "1000 T nm": 5.9}, "PBEsol": {"100 T nm": 0.4, "1000 T nm": 5.8}, "LAK": {"100 T nm": 0.32, "1000 T nm": 5.3}, "HSE06": {"100 T nm": 0.23, "1000 T nm": 3.2}, "r²SCAN with spin–orbit coupling": {"100 T nm": 0.41, "1000 T nm": 6.5}}}, "Fermi_surface": {"r²SCAN": {"rho_lambda_1e-16_ohm_m2": 29.4, "mean_speed_1e5_m_s": 2.43, "ballistic_conductance_1e15_S_m2": {"(001)": 0.247, "(110)": 0.251, "(111)": 0.263}}, "PBEsol": {"rho_lambda_1e-16_ohm_m2": 29.5, "mean_speed_1e5_m_s": 2.27, "ballistic_conductance_1e15_S_m2": {"(001)": 0.243, "(110)": 0.251, "(111)": 0.262}}, "LAK": {"rho_lambda_1e-16_ohm_m2": 29.2, "mean_speed_1e5_m_s": 2.61, "ballistic_conductance_1e15_S_m2": {"(001)": 0.25, "(110)": 0.253, "(111)": 0.264}}, "HSE06": {"rho_lambda_1e-16_ohm_m2": 29.0, "mean_speed_1e5_m_s": 3.17, "ballistic_conductance_1e15_S_m2": {"(001)": 0.252, "(110)": 0.255, "(111)": 0.265}}, "r²SCAN with spin–orbit coupling": {"rho_lambda_1e-16_ohm_m2": 29.7, "mean_speed_1e5_m_s": 2.39, "ballistic_conductance_1e15_S_m2": {"(001)": 0.245, "(110)": 0.249, "(111)": 0.26}}}, "at_0_K": {"Hall_coefficient_1e-10_m3_C": {"r²SCAN": {"equal_mean_free_paths": -14.6, "equal_relaxation_times": -16.3}}, "largest_change_of_a_component_with_finer_meshes_and_sheets_in_r²SCAN": {"equal_mean_free_paths": {"1e-10_m3_C": 0.017, "percent_of_the_largest_component": 0.1}, "equal_relaxation_times": {"1e-10_m3_C": 0.023, "percent_of_the_largest_component": 0.1}}}, "copper_calculated_likewise": {"Hall_coefficient_at_295_K_1e-10_m3_C": {"with_the_phonons'_scattering": {"r²SCAN": -0.399, "PBEsol": -0.389, "RPBE": -0.477}, "equal_mean_free_paths": {"r²SCAN": -0.357, "PBEsol": -0.358, "LAK": -0.35, "HSE06": -0.375}, "equal_relaxation_times": {"r²SCAN": -0.452, "PBEsol": -0.453, "LAK": -0.444, "HSE06": -0.472}}, "transverse_magnetoresistance_at_100_T_nm_percent": {"r²SCAN": 0.027, "PBEsol": 0.027, "LAK": 0.027, "HSE06": 0.028}}, "structure_in_r²SCAN": {"conventional_cell": {"lengths_A": [9.7191, 9.7191, 9.7191], "angles_deg": [90.0, 90.0, 90.0]}, "primitive_vectors_A": [[-4.8596, 4.8596, 4.8596], [4.8596, -4.8596, 4.8596], [4.8596, 4.8596, -4.8596]], "fractional_sites": [["La", 0.25, 0.625, 0.375], ["La", 0.75, 0.875, 0.125], ["La", 0.375, 0.25, 0.625], ["La", 0.125, 0.75, 0.875], ["La", 0.625, 0.375, 0.25], ["La", 0.875, 0.125, 0.75], ["Te", 0.1497, 0.1497, 0.1497], ["Te", 0.5, 0.0, 0.3503], ["Te", 0.0, 0.3503, 0.5], ["Te", 0.3503, 0.5, 0.0], ["Te", 0.6497, 0.6497, 0.6497], ["Te", 0.5, 0.0, 0.8503], ["Te", 0.8503, 0.5, 0.0], ["Te", 0.0, 0.8503, 0.5]]}, "notes_on_the_results": {"doubts": ["In HSE06 the program warned of a possible lower state, with a gap or unpaired spins, though true metals can get that warning too. None was searched for."]}, "run_times": ["r²SCAN relaxation of the crystal, with a search for lower electronic states, in our DFT code (14 atoms): 165 s on 32 vCPUs (Intel Xeon).", "r²SCAN Fermi sheets at 295 K, with their orbits in a magnetic field, in our DFT code (14 atoms): 151 s on 16 vCPUs (AMD EPYC).", "r²SCAN Fermi sheets at 0 K, with their orbits in a magnetic field, in our DFT code, 2 runs (14 atoms): 73 to 124 s each on 16 vCPUs (Intel Xeon).", "PBEsol Fermi sheets at 295 K, with their orbits in a magnetic field, in our DFT code (14 atoms): 161 s on 16 vCPUs (Intel Xeon).", "LAK Fermi sheets at 295 K, with their orbits in a magnetic field, in our DFT code (14 atoms): 120 s on 16 vCPUs (AMD EPYC 9755).", "HSE06 Fermi sheets at 295 K, with their orbits in a magnetic field, in our DFT code (14 atoms): 161 s on 16 vCPUs (AMD EPYC).", "r²SCAN with spin–orbit coupling Fermi sheets at 295 K, with their orbits in a magnetic field, in our DFT code (14 atoms): 435 s on 16 vCPUs (AMD EPYC)."]}